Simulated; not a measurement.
{"formula": "YbRh6As4", "space_group": "P-6m2", "property": "relaxed structure and formation energy", "method": {"name": "r²SCAN", "program": "dft", "known_error": "On compounds other than oxides and halides in our tests, it missed measured formation enthalpies by 0.06 eV per atom and volumes by 1.6% on average."}, "notes": ["A learned potential took the relaxation's first steps, and DFT finished it. No distortion of lower symmetry was looked for, except any that an order of spins or orbitals brings, so the crystal may be unstable against one.", "The values with spin–orbit coupling rest on a further run, with no atom moved and the spins started along c. All the others leave it out.", "The hull is built from a list of measured and predicted phases of these elements, in the same method. Most of those were relaxed by a learned potential and then loosely by DFT, which in a few left the potential's cell as it was.", "In our tests the cohesive energies of 22 transition metals missed by 0.4 eV per atom on average, and a compound carries its elements' errors in proportion.", "The states at the Fermi level are averaged over about 0.1 eV.", "A label such as Rh1 counts that element's sites, in the structure's order.", "The formation energy is relative to fcc Yb, fcc Rh and black As (not its usual form).", "Our list of phases has no other structure of this formula, so none was compared.", "r²SCAN binds trivalent Yb too weakly, by about 0.6 eV for each Yb atom beyond its usual error, and divalent YbCl₂ by 0.4, in our tests against measurement. It also puts Yb's filled 4f levels too high, which narrows the gap of a compound of divalent Yb or closes it."], "caution": "Some of these results are doubtful; see the notes after them.", "values": {"formation_energy_eV_per_atom": -0.73, "energy_above_hull_meV_per_atom": 0, "cohesive_energy_eV_per_atom": 4.93, "band_gap_eV": 0.0, "states_at_fermi_level_per_eV_per_atom": 0.74, "unenhanced_sommerfeld_coefficient_mJ_per_K2_per_mol_of_atoms": 1.75, "density_g_per_cm3": 10.63, "volume_Å3_per_atom": 15.49, "magnetic_order": "ferromagnetic", "kind_of_order_is_decided_in_this_method": false, "net_moment_μB_per_formula_unit": 0.14, "formation_energy_with_spin_orbit_eV_per_atom": -0.73, "band_gap_with_spin_orbit_eV": 0.0, "states_at_fermi_level_with_spin_orbit_per_eV_per_atom": 1.11, "dimensions_of_bonding": 3, "is_polar": false, "nearest_neighbours_Å": {"Rh–As": 2.42, "Yb–As": 3.01}, "neighbours": {"Yb": "6 As at 3.01 Å and 6 Rh at 3.13 Å [YbAs₆ trigonal prism]", "Rh1": "5 As (1 at 2.51 and 4 at 2.57 Å) and 6 Rh (2 at 2.87 and 4 at 2.91 Å)", "Rh2": "4 As (2 at 2.42 and 2 at 2.52 Å), 6 Rh at 2.91 Å and 2 Yb at 3.13 Å [RhAs₄ tetrahedron, angles 97 to 114°]", "As1": "9 Rh (3 at 2.51 and 6 at 2.52 Å)", "As2": "6 Rh (2 at 2.42 and 4 at 2.57 Å) and 2 Yb at 3.01 Å"}, "shortest_distances_of_other_pairs_Å": {"Yb–Yb": 3.77}, "lowest_mixture_of_other_formulas": [{"formula": "Yb2Rh12As7", "space_group": "P-3", "share_of_atoms": 0.881, "formation_energy_eV_per_atom": -0.732, "structure_is_by_analogy": true}, {"formula": "RhAs2", "space_group": "P2_1/c", "share_of_atoms": 0.089, "formation_energy_eV_per_atom": -0.568, "structure_is_from": "the Materials Project"}, {"formula": "Yb4Rh7As6", "space_group": "Im-3m", "share_of_atoms": 0.03, "formation_energy_eV_per_atom": -1.006, "structure_is_from": "the Materials Project"}], "energy_above_that_mixture_meV_per_atom": -5}, "measured": ["Measured at an unlisted temperature: a = 7.206 Å and c = 3.754 Å (Wurth and Mewis, Zeitschrift für anorganische und allgemeine Chemie 625, 449, 1999; COD 1522257). The relaxed volume is 0.9% larger. In the measured cell, the relaxed fractional coordinates put every atom within 0.01 Å of its measured place.", "Measured: volume 15.35 Å³/atom (diffraction)."], "structure": {"cell": {"a": 7.221, "c": 3.773}, "sites": [["Yb", "1a", 0, 0, 0], ["Rh", "3j", 0.5344, 0.4656, 0], ["Rh", "3k", 0.1992, 0.8008, 0.5], ["As", "1c", "1/3", "2/3", 0], ["As", "3k", 0.8122, 0.1878, 0.5]], "relaxed_in": "r²SCAN", "before_relaxation": {"source": "a measured one from the Crystallography Open Database", "space_group": "P-6m2", "cell": {"a": 7.206, "c": 3.754}, "sites": [["Yb", "1a", 0, 0, 0], ["Rh", "3j", 0.5345, 0.4655, 0], ["Rh", "3k", 0.1996, 0.8004, 0.5], ["As", "1c", "1/3", "2/3", 0], ["As", "3k", 0.8119, 0.1881, 0.5]]}}, "notes_on_the_results": {"notes": ["Another state ties with parallel spins, which are shown by convention.", "Through its 6 As, Yb shares faces with 2 Yb, edges with 12 Rh, and corners with 12 Rh. Through its 5 As, Rh1 shares edges with 2 Yb and 8 Rh, and corners with 4 Yb and 12 Rh (Rh–As–Rh 120 to 135°). Through its 4 As, Rh2 shares edges with 2 Yb and 6 Rh, and corners with 14 Rh (Rh–As–Rh 97 to 141°).", "The relaxed crystal is itself among the listed phases, one from the Materials Project, and the Materials Project or the COD lists a sample in its space group.", "The magnetic order is undecided, since the lowest states are too close to rank with confidence. DFT often gives a metal weak moments that the real one lacks, so this one's may not be real.", "Spin–orbit coupling's change in the states at the Fermi level is so large that it may come from a sharp peak in the density of states, and is then unreliable."]}, "run_times": {"relaxation_and_ground_state": ["r²SCAN single point, 6 runs (11 atoms): from 53 s (637 k-points) to 3.4 min (432 k-points, spin-polarised, light settings) on 4 vCPUs (AMD EPYC), summing to 13 min.", "r²SCAN single point, 6 runs (spin-polarised): from 69 s (11 atoms, 637 k-points) to 3.7 min (22 atoms, 6×6×6 k-mesh, light settings) on 16 vCPUs (AMD EPYC), summing to 12 min.", "r²SCAN relaxation (11 atoms, 250 k-points, spin-polarised, 7 steps): 3.2 min on 16 vCPUs (AMD EPYC).", "r²SCAN single point with band energies (11 atoms, 637 k-points, bands at 128 k-points, spin-polarised): 1.7 min on 16 vCPUs (AMD EPYC).", "r²SCAN single point with density of states (11 atoms, 128 k-points, 1,024-point k-mesh for the density of states, spin-polarised): 50 s on 16 vCPUs (AMD EPYC).", "r²SCAN+SOC single point with density of states (11 atoms, 128 k-points, 1,024-point k-mesh for the density of states): 4.8 min on 16 vCPUs (AMD EPYC).", "Together these used 6.8 vCPU-hours."]}}